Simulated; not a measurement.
{"formula": "LaCoAl5", "space_group": "P4/mmm", "property": "electric field gradients and quadrupole couplings", "method": {"name": "r²SCAN", "program": "dft", "known_error": "In our tests on 74 crystals, 83 quadrupole couplings of various elements lay typically 10% from the measured ones, and within 25% four times in five, though small ones can be far off."}, "notes": ["The gradients are for atoms at rest. Vzz is the tensor's principal value of largest size. A coupling is the size of eQVzz/h, for the isotope's tabulated quadrupole moment Q (Stone, IAEA, INDC(NDS)-0833, 2021). A site's number counts its element's sites in the structure's order.", "The remaining notes are on the crystal's structure and ground state.", "r²SCAN puts the magnetic metals Cr, Fe and Co too low in energy beside many of their compounds, so one that has been made can seem unstable, most of all where that element is among its competing phases."], "caution": "Some of these results are doubtful; see the notes after them.", "structure": {"cell": {"a": 4.279, "c": 7.056}, "sites": [["La", "1a", 0, 0, 0], ["Co", "1b", 0, 0, 0.5], ["Al", "1c", 0.5, 0.5, 0], ["Al", "4i", 0, 0.5, 0.3187]], "relaxed_in": "r²SCAN", "starting_structure": "a calculated one from the Alexandria database"}, "values": {"sites": {"La": {"Vzz_1e21_V_per_m2": 2.25, "asymmetry": 0.0, "isotope": "139La", "quadrupole_coupling_size_MHz": 11.2, "highest_NQR_line_MHz": 2.4}, "Co": {"Vzz_1e21_V_per_m2": -1.46, "asymmetry": 0.0, "isotope": "59Co", "quadrupole_coupling_size_MHz": 14.8, "highest_NQR_line_MHz": 3.17}, "Al1": {"Vzz_1e21_V_per_m2": 1.65, "asymmetry": 0.0, "Vzz_axis": "along c", "isotope": "27Al", "quadrupole_coupling_size_MHz": 5.85, "highest_NQR_line_MHz": 1.76}, "Al2": {"Vzz_1e21_V_per_m2": 4.37, "asymmetry": 0.39, "Vzz_axis": "at right angles to c", "isotope": "27Al", "quadrupole_coupling_size_MHz": 15.5, "highest_NQR_line_MHz": 4.51}}}, "ground_state": {"method": "r²SCAN", "program": "dft", "energy_above_hull_meV_per_atom": 120, "magnetic_order": "none"}, "notes_on_the_results": {"notes": ["By Löwdin's projections, Al1's p orbital along the axis of Vzz holds 0.65 electrons, and the two across it 0.70 each on average; Al2's p orbital along the axis of Vzz holds 0.53 electrons, and the two across it 0.77 each on average. These counts move charge from anions to cations, so they compare only between sites with like neighbours, and to about 0.03 electron. In our tests such counts followed large changes of a gradient, but not always those of about 10%.", "At La and Co, a coarser mesh of k-points may change the gradient by up to a quarter, or by 0.04 × 10²¹ V/m² where it is small."]}, "run_times": {"this_property": ["r²SCAN single point with electric field gradients (7 atoms, 3,072 k-points): 6 s on 16 vCPUs (AMD EPYC).", "r²SCAN single point with electric field gradients (7 atoms, 1,440 k-points): 11 s on 4 vCPUs (AMD EPYC).", "r²SCAN single point (7 atoms, 640 k-points): 8 s on 4 vCPUs (AMD EPYC).", "Together these used 2.9 vCPU-minutes."]}}